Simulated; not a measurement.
{"formula": "La7Pt3", "space_group": "P6_3mc", "property": "electric field gradients and quadrupole couplings", "method": {"name": "r²SCAN", "program": "dft", "known_error": "These runs use's own PAW data, which differ from the ground state's."}, "notes": ["The gradients are for atoms at rest. Vzz is the tensor's principal value of largest size. A coupling is the size of eQVzz/h, for the isotope's tabulated quadrupole moment Q (Stone, IAEA, INDC(NDS)-0833, 2021). A site's number counts its element's sites in the structure's order.", "Spin–orbit coupling is left out, which can move the gradients at and beside Pt. In our tests it moved some heavy elements' by next to nothing, and Bi's in Bi₂Se₃ by over half.", "We haven't compared a gradient at Pt with measurement, so the known error doesn't cover it."], "caution": "Some of these results are doubtful; see the notes after them.", "values": {"sites": {"La1": {"Vzz_1e21_V_per_m2": -8.09, "asymmetry": 0.0, "isotope": "139La", "quadrupole_coupling_size_MHz": 40.3, "highest_NQR_line_MHz": 8.63}, "La2": {"Vzz_1e21_V_per_m2": 9.79, "asymmetry": 0.29, "isotope": "139La", "quadrupole_coupling_size_MHz": 48.8, "highest_NQR_line_MHz": 10.4}, "La3": {"Vzz_1e21_V_per_m2": 8.66, "asymmetry": 0.9, "isotope": "139La", "quadrupole_coupling_size_MHz": 43.1, "highest_NQR_line_MHz": 8.44}, "Pt": {"Vzz_1e21_V_per_m2": 26.2, "asymmetry": 0.72, "Vzz_axis": "at 51° to its shortest bond (to La)"}}}, "structure": {"cell": {"a": 10.347, "c": 6.618}, "sites": [["La", "2b", "1/3", "2/3", 0], ["La", "6c", 0.1265, 0.8735, 0.2189], ["La", "6c", 0.4636, 0.5364, 0.5283], ["Pt", "6c", 0.1883, 0.8117, 0.769]], "relaxed_in": "r²SCAN", "starting_structure": "a calculated one from the Materials Project"}, "ground_state": {"method": "r²SCAN", "program": "dft", "energy_above_hull_meV_per_atom": 0, "magnetic_order": "none"}, "notes_on_the_results": {"notes": ["By Löwdin's projections in the DFT code, Pt's d orbitals hold 8.93 electrons, and dxy + dx²−y² − (dxz + dyz)/2 − dz² is +0.02, with z along the axis of Vzz. These counts move charge from anions to cations, so they compare only between sites with like neighbours, and to about 0.03 electron. A positive imbalance makes Vzz more positive, but uneven p orbitals, which aren't counted, often outweigh it.", "The gradient at Pt is what is left of large parts that cancel.", "At La1, La2 and La3, a coarser mesh of k-points may change the gradient by up to a quarter, or by 0.04 × 10²¹ V/m² where it is small.", "Where the asymmetry is near 1, Vzz's sign and axis say little."]}, "run_times": {"this_property": ["r²SCAN single point with electric field gradients (20 atoms, 360 k-points): 1.8 min on 16 vCPUs (Intel Xeon).", "r²SCAN single point with electric field gradients on a coarser k-mesh as a check (20 atoms, 200 k-points): 4.6 min on 4 vCPUs (Intel Xeon).", "r²SCAN single point (20 atoms, 200 k-points): 34 s on 16 vCPUs (AMD EPYC).", "Together these used 56 vCPU-minutes."]}}